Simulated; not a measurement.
{"formula": "V2FeGe", "space_group": "Ama2", "property": "magnetocrystalline anisotropy and orbital moments", "method": {"name": "r²SCAN with spin–orbit coupling, in the projected form, by second variation, summed by tetrahedra, without the spins' canting", "program": "dft", "known_error": "On 20 ferromagnetic metals in our tests, given their measured structures and orders, it had the measured easy direction for 16 and the anisotropy constant within a factor of two for 10, but another order can reverse its sign. r²SCAN has no unique form for spins that can tilt. On 60 random magnets with small cells, in the DFT code but with smearing, older PAW data and coarser k-meshes, the spin–orbit part in its multicollinear form, which we trust less, differed from the projected form's by a median of 21%, and had the other sign for 6."}, "notes": ["The anisotropy is for 0 K, and includes the dipolar energy. We haven't tested the orbital moments against measurements.", "An element's sites are numbered as they come in the structure.", "The remaining notes are on the crystal's structure and ground state.", "r²SCAN puts the magnetic metals Cr, Fe and Co too low in energy beside many of their compounds, so one that has been made can seem unstable, most of all where that element is among its competing phases.", "r²SCAN can give a metal moments that are too large, or that the real one lacks, and can choose the wrong order."], "values": {"anisotropy_constant_MJ_per_m3": 0.069, "anisotropy_energy_meV_per_magnetic_atom": 0.022, "easy_axis": "c", "hard_axis": "a", "direction_is_clear_of_the_k_point_error": true, "orbital_moments_μB": {"spins along c": {"V1": -0.008, "V2": -0.005, "Fe": 0.044}, "spins along b": {"V1": 0.004, "V2": -0.008, "Fe": 0.044}}}, "structure": {"cell": {"a": 4.634, "b": 6.624, "c": 6.631}, "sites": [["V", "4a", 0, 0, 0], ["V", "4b", 0.25, 0.1194, 0.3711], ["Fe", "4b", 0.25, 0.3725, 0.1153], ["Ge", "4b", 0.25, 0.2452, 0.7449]], "relaxed_in": "r²SCAN", "starting_structure": "a calculated one from the Materials Project"}, "ground_state": {"method": "r²SCAN", "program": "dft", "energy_above_hull_meV_per_atom": 70, "magnetic_order": "antiferromagnetic"}, "notes_on_the_results": {"notes": ["In the calculated order, spins are parallel out to 2.87 Å, and opposed in all of the Fe–Fe pairs at 4.36 Å and in none at 4.63 Å. The real crystal's pattern can be another.", "Spin–orbit coupling is added to the collinear state by second variation. In r²SCAN the spin moments within atomic spheres are V1 ±0.09, V2 ±0.28, Fe ±2.13 μB.", "The easiest direction is c. Spins along b cost 0.0218 meV per magnetic atom more, and along a, the hardest, 0.0314. The barrier between the first two is K = 0.069 MJ/m³, to within about 0.011 from the k-points and how they are summed.", "In meV per magnetic atom, the energy along b less that along c is made of +0.0306 from spin–orbit coupling in second variation with smearing, +0.0071 from removing the smearing and −0.0159 from the dipolar fields between the atoms (without a sample's shape). Half the change in each element's spin–orbit energy is V −0.0071, Fe +0.0356, Ge +0.0009. That splits what two elements cause together equally between them, and would add up to the first part if second order were exact.", "Orbital moments are means over a site's atoms, projected on orthogonalised (Löwdin) atomic orbitals, in second variation, and positive where parallel to the atom's spin.", "The dipolar part is summed over the spin density of the run without spin–orbit coupling. It leaves out each atom's field on itself, taking an atom to be all the points that lie nearest to it. With touching spheres as the atoms, it would be −0.0158 meV per magnetic atom, in place of −0.0159.", "In its projected form, r²SCAN sees the spin density only along the direction that is being tested, so a tilt of the spins away from that direction has no exchange field. Symmetry lets the spins cant when they lie along some of these directions. The projected form leaves out the energy of that canting, which can exceed the whole anisotropy, and reverse its sign.", "The finest k-mesh has 2,000 points. The directions' energies are summed on it by tetrahedra, which have no smearing but converge more slowly with the k-mesh. The density, the spin and orbital moments and the elements' shares have a Gaussian smearing of 0.1 eV. The PAW data and the cutoff, of 561 eV, are the defaults of the DFT code."]}, "run_times": {"this_property": ["r²SCAN single point (16 atoms, 250 k-points, spin-polarised): 60 s on 8 vCPUs (Intel Xeon).", "NumPy and SciPy, dipolar sum over the spin density: 7 s on 8 vCPUs (Intel Xeon).", "r²SCAN single point with force-theorem magnetic anisotropy, continued from the converged state (16 atoms, 250 k-points, 2,000-point k-mesh for the non-self-consistent bands, spin-polarised): 18 min on 8 vCPUs (Intel Xeon).", "Together these used 2.6 vCPU-hours."]}}